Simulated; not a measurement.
{"formula": "RbScHBP2O9", "space_group": "P-1", "property": "Bader charges", "method": {"name": "r²SCAN, with Bader's analysis of the density", "program": "our DFT code", "known_error": "In our tests on over 100 crystals, our DFT code's and VASP's mean charges of an element differed by 0.01 e in the median, and by about 0.3 e at most, in perchlorates, where our DFT code's match a calculation with all the electrons."}, "notes": ["Sites are numbered by element in the order of the structure's list, and are given only where an element's atoms differ by 0.05 e or more.", "A Bader charge is not an oxidation state: in a salt it's usually smaller, and in an alloy it also counts how the atoms share the space.", "Our own script averages the atoms' charges, and gives any maximum of the density on a bond between two like atoms of a non-metal or metalloid to those atoms.", "The remaining notes are on the crystal's structure and ground state.", "The gap in r²SCAN is typically 20 to 30% too narrow, by our tests."], "structure": {"cell": {"a": 5.34, "b": 8.437, "c": 8.39, "alpha": 87.62, "beta": 80.13, "gamma": 86.71}, "sites": [["Rb", "2i", 0.2231, 0.324, 0.1215], ["Sc", "2i", 0.2178, 0.8072, 0.2005], ["H", "2i", 0.0928, 0.8713, 0.5213], ["B", "2i", 0.3862, 0.7248, 0.5633], ["P", "2i", 0.2883, 0.9403, 0.8049], ["P", "2i", 0.3103, 0.4187, 0.6969], ["O", "2i", 0.042, 0.9987, 0.7445], ["O", "2i", 0.0664, 0.3556, 0.7912], ["O", "2i", 0.2151, 0.799, 0.4589], ["O", "2i", 0.2241, 0.8289, 0.954], ["O", "2i", 0.2486, 0.5982, 0.6649], ["O", "2i", 0.3777, 0.338, 0.531], ["O", "2i", 0.4488, 0.0733, 0.8381], ["O", "2i", 0.458, 0.8415, 0.6686], ["O", "2i", 0.468, 0.6029, 0.2101]], "relaxed_in": "r²SCAN", "starting_structure": "a measured one from the Crystallography Open Database"}, "values": {"mean_charges_e": {"Rb": 0.9, "Sc": 2.22, "H": 0.61, "B": 2.46, "P": 3.9, "O": -1.55}, "charges_of_unlike_sites_e": {"O1": -1.55, "O2": -1.55, "O3": -1.4, "O4": -1.54, "O5": -1.62, "O6": -1.62, "O7": -1.55, "O8": -1.62, "O9": -1.55}, "mean_basin_volumes_Å3": {"Rb": 25.1, "Sc": 8.4, "H": 2.7, "B": 1.1, "P": 2.7, "O": 15.8}}, "ground_state": {"method": "r²SCAN", "program": "our DFT code", "energy_above_hull_meV_per_atom": 0, "magnetic_order": "none"}, "run_times": {"this_property": ["Our DFT code, r²SCAN single point with Bader charges (30 atoms, 112 k-points): 23 s on 16 vCPUs (AMD EPYC)."]}}